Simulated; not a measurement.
{"series": "Guests making the same hops into vacancies of amorphous WSi₂: hop 1, between sites of W", "what_changes": "the guest", "about": "These values are gathered from the members' own records, and the series may have further members that aren't given here. A pair of members is compared in the methods that have both. The methods disagree on it if two put it in opposite orders, each by more than any stated margin, and it's otherwise too close to tell if one is within that margin. Signs are counted likewise. A percentage is null where the mean size is within the margin. Agreement between methods doesn't show that they're right.", "quantities": [{"quantity": "the energy of putting the guest on that site, against both elements, in eV", "methods_and_checks": ["Plane-wave PAW DFT, on paths that a learned potential proposed, in cells of 100 to 120 atoms that learned potentials quenched. The other methods are single points on them, and PBEsol's and RPBE's are scaled to their own volumes. This sort of host hasn't been checked. In metallic glasses, changes between guests in the main method's mean activation over the host's own atom missed those in measured activation energies of diffusion by 105% of their size. Sites differ, and one guest's barriers in one host scatter by a median 60% of their mean."], "members": [{"member": "Li", "r²SCAN": 1.82, "PBEsol": 1.68, "RPBE": 1.6}, {"member": "Be", "r²SCAN": 1.79, "PBEsol": 1.67, "RPBE": 1.49}, {"member": "B", "r²SCAN": 2.4, "PBEsol": 2.6, "RPBE": 2.33}, {"member": "Na", "note": "With no vacancy beside it, the guest slid 1.2 Å off the site.", "r²SCAN": 1.99, "PBEsol": 2.14, "RPBE": 1.97}, {"member": "Mg", "r²SCAN": 2.35, "PBEsol": 2.24, "RPBE": 2.11}, {"member": "Al", "r²SCAN": 1.93, "PBEsol": 1.76, "RPBE": 1.65}, {"member": "Si", "r²SCAN": 2.17, "PBEsol": 1.96, "RPBE": 1.91}, {"member": "P", "r²SCAN": 1.85, "PBEsol": 1.79, "RPBE": 1.76}, {"member": "K", "note": "With no vacancy beside it, the guest slid 1.3 Å off the site.", "r²SCAN": 3.94, "PBEsol": 4.08, "RPBE": 4.0}, {"member": "Ti", "r²SCAN": -0.7, "PBEsol": -0.72, "RPBE": -0.68}, {"member": "V", "r²SCAN": -0.58, "PBEsol": -0.55, "RPBE": -0.55}, {"member": "Cr"}, {"member": "Fe"}, {"member": "Co"}, {"member": "Ni"}, {"member": "Cu", "r²SCAN": 1.72, "PBEsol": 1.63, "RPBE": 1.58}, {"member": "Zn", "r²SCAN": 2.32, "PBEsol": 2.21, "RPBE": 2.14}, {"member": "Ga", "r²SCAN": 2.28, "PBEsol": 2.28, "RPBE": 2.15}, {"member": "Ge", "r²SCAN": 2.6, "PBEsol": 2.43, "RPBE": 2.36}, {"member": "Y", "note": "With no vacancy beside it, the guest slid 1.4 Å off the site.", "r²SCAN": 0.42, "PBEsol": 0.33, "RPBE": 0.28}, {"member": "Zr", "r²SCAN": 0.07, "PBEsol": -0.06, "RPBE": -0.05}, {"member": "Nb", "r²SCAN": -0.42, "PBEsol": -0.42, "RPBE": -0.44}, {"member": "Mo", "r²SCAN": -0.41, "PBEsol": -0.41, "RPBE": -0.41}, {"member": "Ru", "r²SCAN": -0.75, "PBEsol": -0.61, "RPBE": -0.62}, {"member": "Rh", "r²SCAN": -0.72, "PBEsol": -0.61, "RPBE": -0.61}, {"member": "Pd", "r²SCAN": 0.41, "PBEsol": 0.31, "RPBE": 0.36}, {"member": "Ag", "r²SCAN": 2.66, "PBEsol": 2.42, "RPBE": 2.47}, {"member": "In", "r²SCAN": 3.39, "PBEsol": 3.3, "RPBE": 3.28}, {"member": "Sn", "r²SCAN": 3.44, "PBEsol": 3.39, "RPBE": 3.23}, {"member": "Sb", "r²SCAN": 3.63, "PBEsol": 3.46, "RPBE": 3.35}, {"member": "La", "note": "With no vacancy beside it, the guest slid 1.3 Å off the site.", "r²SCAN": 1.04, "PBEsol": 0.92, "RPBE": 0.81}, {"member": "Hf", "r²SCAN": 0.05, "PBEsol": -0.04, "RPBE": 0.01}, {"member": "Ta", "r²SCAN": -0.26, "PBEsol": -0.24, "RPBE": -0.26}, {"member": "Re", "r²SCAN": -0.38, "PBEsol": -0.26, "RPBE": -0.26}, {"member": "Ir", "r²SCAN": -0.74, "PBEsol": -0.51, "RPBE": -0.57}, {"member": "Pt", "r²SCAN": -0.18, "PBEsol": -0.07, "RPBE": -0.11}, {"member": "Au", "r²SCAN": 1.89, "PBEsol": 1.77, "RPBE": 1.78}, {"member": "Bi", "r²SCAN": 4.58, "PBEsol": 4.4, "RPBE": 4.24}]}, {"quantity": "the guest's binding to the vacancy, positive where they attract, in eV", "methods_and_checks": ["Plane-wave PAW DFT, on paths that a learned potential proposed, in cells of 100 to 120 atoms that learned potentials quenched. The other methods are single points on them, and PBEsol's and RPBE's are scaled to their own volumes. This sort of host hasn't been checked. In metallic glasses, changes between guests in the main method's mean activation over the host's own atom missed those in measured activation energies of diffusion by 105% of their size. Sites differ, and one guest's barriers in one host scatter by a median 60% of their mean."], "members": [{"member": "Li", "note": "Its record lists a doubt.", "r²SCAN": -0.23, "PBEsol": -0.22, "RPBE": -0.19}, {"member": "Be", "note": "Beside the vacancy the guest led to an arrangement that is lower for the host's own atom too, and that gain would count as binding."}, {"member": "B", "note": "The guest's places with and without the vacancy are 1.2 Å apart, so the difference between two sites might count as binding."}, {"member": "Na", "note": "Beside the vacancy the guest led to an arrangement that is lower for the host's own atom too, and that gain would count as binding."}, {"member": "Mg", "note": "Beside the vacancy the guest led to an arrangement that is lower for the host's own atom too, and that gain would count as binding."}, {"member": "Al", "note": "Beside the vacancy the guest led to an arrangement that is lower for the host's own atom too, and that gain would count as binding."}, {"member": "Si", "note": "Beside the vacancy the guest led to an arrangement that is lower for the host's own atom too, and that gain would count as binding."}, {"member": "P", "note": "Beside the vacancy the guest led to an arrangement that is lower for the host's own atom too, and that gain would count as binding."}, {"member": "K", "note": "Beside the vacancy the guest led to an arrangement that is lower for the host's own atom too, and that gain would count as binding."}, {"member": "Ti", "r²SCAN": -0.45, "PBEsol": -0.32, "RPBE": -0.34}, {"member": "V", "r²SCAN": -0.22, "PBEsol": -0.13, "RPBE": -0.16}, {"member": "Cr"}, {"member": "Fe"}, {"member": "Co"}, {"member": "Ni"}, {"member": "Cu", "note": "Beside the vacancy the guest led to an arrangement that is lower for the host's own atom too, and that gain would count as binding."}, {"member": "Zn", "note": "Beside the vacancy the guest led to an arrangement that is lower for the host's own atom too, and that gain would count as binding."}, {"member": "Ga", "note": "Beside the vacancy the guest led to an arrangement that is lower for the host's own atom too, and that gain would count as binding."}, {"member": "Ge", "note": "Beside the vacancy the guest led to an arrangement that is lower for the host's own atom too, and that gain would count as binding."}, {"member": "Y", "note": "The guest's places with and without the vacancy are 1.7 Å apart, so the difference between two sites might count as binding."}, {"member": "Zr", "note": "Its record lists a doubt.", "r²SCAN": -0.15, "PBEsol": -0.12, "RPBE": -0.13}, {"member": "Nb", "r²SCAN": -0.13, "PBEsol": -0.11, "RPBE": -0.11}, {"member": "Mo", "r²SCAN": 0.02, "PBEsol": 0.01, "RPBE": 0.02}, {"member": "Ru", "PBEsol": 0.09, "RPBE": 0.11}, {"member": "Rh", "r²SCAN": 0.04, "PBEsol": 0.04, "RPBE": 0.06}, {"member": "Pd", "r²SCAN": -0.04, "PBEsol": -0.05, "RPBE": -0.02}, {"member": "Ag", "note": "Beside the vacancy the guest led to an arrangement that is lower for the host's own atom too, and that gain would count as binding."}, {"member": "In", "note": "Beside the vacancy the guest led to an arrangement that is lower for the host's own atom too, and that gain would count as binding."}, {"member": "Sn", "note": "Beside the vacancy the guest led to an arrangement that is lower for the host's own atom too, and that gain would count as binding."}, {"member": "Sb", "note": "Beside the vacancy the guest led to an arrangement that is lower for the host's own atom too, and that gain would count as binding."}, {"member": "La", "note": "The guest's places with and without the vacancy are 2.2 Å apart, so the difference between two sites would count as binding."}, {"member": "Hf", "note": "Its record lists a doubt.", "r²SCAN": -0.25, "PBEsol": -0.2, "RPBE": -0.21}, {"member": "Ta", "r²SCAN": -0.18, "PBEsol": -0.15, "RPBE": -0.15}, {"member": "Re", "r²SCAN": 0.17, "PBEsol": 0.14, "RPBE": 0.15}, {"member": "Ir", "r²SCAN": 0.06, "PBEsol": 0.06, "RPBE": 0.08}, {"member": "Pt", "r²SCAN": 0.02, "PBEsol": 0.02, "RPBE": 0.04}, {"member": "Au", "note": "Beside the vacancy the guest led to an arrangement that is lower for the host's own atom too, and that gain would count as binding."}, {"member": "Bi", "note": "Beside the vacancy the guest led to an arrangement that is lower for the host's own atom too, and that gain would count as binding."}]}, {"quantity": "the hop's barrier, in eV", "methods_and_checks": ["Plane-wave PAW DFT, on paths that a learned potential proposed, in cells of 100 to 120 atoms that learned potentials quenched. The other methods are single points on them, and PBEsol's and RPBE's are scaled to their own volumes. This sort of host hasn't been checked. In metallic glasses, changes between guests in the main method's mean activation over the host's own atom missed those in measured activation energies of diffusion by 105% of their size. Sites differ, and one guest's barriers in one host scatter by a median 60% of their mean."], "members": [{"member": "Li", "note": "Its record lists a doubt.", "r²SCAN": 0.28, "PBEsol": 0.4, "RPBE": 0.41}, {"member": "Be", "r²SCAN": 0.5, "PBEsol": 0.51, "RPBE": 0.55}, {"member": "B", "note": "Its record lists a doubt.", "r²SCAN": 1.57, "PBEsol": 1.3, "RPBE": 1.42}, {"member": "Na", "note": "Its record lists a doubt.", "r²SCAN": 1.7, "PBEsol": 1.55, "RPBE": 1.59}, {"member": "Mg", "note": "Its record lists a doubt.", "r²SCAN": 0.74, "PBEsol": 0.69, "RPBE": 0.74}, {"member": "Al", "r²SCAN": 0.49, "PBEsol": 0.27, "RPBE": 0.44}, {"member": "Si", "r²SCAN": 0.58, "PBEsol": 0.36, "RPBE": 0.54}, {"member": "P", "r²SCAN": 0.88, "PBEsol": 0.5}, {"member": "K", "note": "Its record lists a doubt.", "r²SCAN": 1.76, "PBEsol": 1.95, "RPBE": 1.81}, {"member": "Ti", "r²SCAN": 1.29, "PBEsol": 1.4, "RPBE": 1.34}, {"member": "V", "r²SCAN": 2.28, "PBEsol": 2.47, "RPBE": 2.31}, {"member": "Cr"}, {"member": "Fe"}, {"member": "Co"}, {"member": "Ni"}, {"member": "Cu", "PBEsol": 0.53, "RPBE": 0.55}, {"member": "Zn", "r²SCAN": 0.54, "PBEsol": 0.56, "RPBE": 0.64}, {"member": "Ga", "r²SCAN": 0.63, "PBEsol": 0.57, "RPBE": 0.67}, {"member": "Ge", "r²SCAN": 0.66, "PBEsol": 0.46, "RPBE": 0.63}, {"member": "Y", "note": "Its record lists a doubt.", "r²SCAN": 0.07, "RPBE": 0.0}, {"member": "Zr", "note": "Its record lists a doubt.", "r²SCAN": 0.64, "PBEsol": 0.68, "RPBE": 0.67}, {"member": "Nb", "r²SCAN": 1.89, "PBEsol": 1.92, "RPBE": 1.89}, {"member": "Mo", "r²SCAN": 2.83, "PBEsol": 2.74, "RPBE": 2.68}, {"member": "Ru", "r²SCAN": 2.68, "PBEsol": 2.57, "RPBE": 2.49}, {"member": "Rh", "r²SCAN": 2.24, "PBEsol": 2.08, "RPBE": 1.98}, {"member": "Pd", "r²SCAN": 1.17, "PBEsol": 1.15, "RPBE": 1.06}, {"member": "Ag", "r²SCAN": 0.68, "PBEsol": 0.62, "RPBE": 0.67}, {"member": "In", "r²SCAN": 0.99, "PBEsol": 0.85, "RPBE": 0.97}, {"member": "Sn", "PBEsol": 0.75, "RPBE": 0.9}, {"member": "Sb", "PBEsol": 0.71, "RPBE": 0.9}, {"member": "La", "note": "From both sites the guest relaxed to within 1 Å of one place, so it makes no hop between them."}, {"member": "Hf", "note": "Its record lists a doubt.", "r²SCAN": 0.63, "PBEsol": 0.67, "RPBE": 0.67}, {"member": "Ta", "r²SCAN": 2.1, "PBEsol": 2.0, "RPBE": 1.99}, {"member": "W", "r²SCAN": 3.1, "PBEsol": 2.87, "RPBE": 2.85}, {"member": "Re", "r²SCAN": 3.43, "PBEsol": 3.18, "RPBE": 3.13}, {"member": "Ir", "r²SCAN": 2.68, "PBEsol": 2.44, "RPBE": 2.34}, {"member": "Pt", "r²SCAN": 1.77, "PBEsol": 1.58, "RPBE": 1.52}, {"member": "Au", "r²SCAN": 0.79, "PBEsol": 0.67, "RPBE": 0.65}, {"member": "Bi", "r²SCAN": 1.1, "PBEsol": 0.77, "RPBE": 0.96}]}, {"quantity": "the energy of forming the vacancy beside the guest and making the hop, over that for the host's own atom, in eV", "methods_and_checks": ["Plane-wave PAW DFT, on paths that a learned potential proposed, in cells of 100 to 120 atoms that learned potentials quenched. The other methods are single points on them, and PBEsol's and RPBE's are scaled to their own volumes. This sort of host hasn't been checked. In metallic glasses, changes between guests in the main method's mean activation over the host's own atom missed those in measured activation energies of diffusion by 105% of their size. Sites differ, and one guest's barriers in one host scatter by a median 60% of their mean."], "members": [{"member": "Li", "note": "Its record lists a doubt.", "r²SCAN": -2.58, "PBEsol": -2.26, "RPBE": -2.24}, {"member": "Be", "note": "Beside the vacancy the guest led to an arrangement that is lower for the host's own atom too, and that gain would count as binding."}, {"member": "B", "note": "The guest's places with and without the vacancy are 1.2 Å apart, so the difference between two sites might count as binding."}, {"member": "Na", "note": "Beside the vacancy the guest led to an arrangement that is lower for the host's own atom too, and that gain would count as binding."}, {"member": "Mg", "note": "Beside the vacancy the guest led to an arrangement that is lower for the host's own atom too, and that gain would count as binding."}, {"member": "Al", "note": "Beside the vacancy the guest led to an arrangement that is lower for the host's own atom too, and that gain would count as binding."}, {"member": "Si", "note": "Beside the vacancy the guest led to an arrangement that is lower for the host's own atom too, and that gain would count as binding."}, {"member": "P", "note": "Beside the vacancy the guest led to an arrangement that is lower for the host's own atom too, and that gain would count as binding."}, {"member": "K", "note": "Beside the vacancy the guest led to an arrangement that is lower for the host's own atom too, and that gain would count as binding."}, {"member": "Ti", "r²SCAN": -1.36, "PBEsol": -1.16, "RPBE": -1.18}, {"member": "V", "r²SCAN": -0.59, "PBEsol": -0.27, "RPBE": -0.38}, {"member": "Cr"}, {"member": "Fe"}, {"member": "Co"}, {"member": "Ni"}, {"member": "Cu", "note": "Beside the vacancy the guest led to an arrangement that is lower for the host's own atom too, and that gain would count as binding."}, {"member": "Zn", "note": "Beside the vacancy the guest led to an arrangement that is lower for the host's own atom too, and that gain would count as binding."}, {"member": "Ga", "note": "Beside the vacancy the guest led to an arrangement that is lower for the host's own atom too, and that gain would count as binding."}, {"member": "Ge", "note": "Beside the vacancy the guest led to an arrangement that is lower for the host's own atom too, and that gain would count as binding."}, {"member": "Y", "note": "The guest's places with and without the vacancy are 1.7 Å apart, so the difference between two sites might count as binding."}, {"member": "Zr", "note": "Its record lists a doubt.", "r²SCAN": -2.3, "PBEsol": -2.07, "RPBE": -2.05}, {"member": "Nb", "r²SCAN": -1.07, "PBEsol": -0.84, "RPBE": -0.85}, {"member": "Mo", "r²SCAN": -0.29, "PBEsol": -0.14, "RPBE": -0.19}, {"member": "Ru", "r²SCAN": -0.52, "PBEsol": -0.39, "RPBE": -0.47}, {"member": "Rh", "r²SCAN": -0.9, "PBEsol": -0.83, "RPBE": -0.93}, {"member": "Pd", "r²SCAN": -1.89, "PBEsol": -1.67, "RPBE": -1.77}, {"member": "Ag", "note": "Beside the vacancy the guest led to an arrangement that is lower for the host's own atom too, and that gain would count as binding."}, {"member": "In", "note": "Beside the vacancy the guest led to an arrangement that is lower for the host's own atom too, and that gain would count as binding."}, {"member": "Sn", "note": "Beside the vacancy the guest led to an arrangement that is lower for the host's own atom too, and that gain would count as binding."}, {"member": "Sb", "note": "Beside the vacancy the guest led to an arrangement that is lower for the host's own atom too, and that gain would count as binding."}, {"member": "La", "note": "From both sites the guest relaxed to within 1 Å of one place, so it makes no hop between them."}, {"member": "Hf", "note": "Its record lists a doubt.", "r²SCAN": -2.22, "PBEsol": -2.0, "RPBE": -1.98}, {"member": "Ta", "r²SCAN": -0.82, "PBEsol": -0.72, "RPBE": -0.71}, {"member": "Re", "r²SCAN": 0.16, "PBEsol": 0.17, "RPBE": 0.13}, {"member": "Ir", "r²SCAN": -0.48, "PBEsol": -0.49, "RPBE": -0.59}, {"member": "Pt", "r²SCAN": -1.35, "PBEsol": -1.31, "RPBE": -1.37}, {"member": "Au", "note": "Beside the vacancy the guest led to an arrangement that is lower for the host's own atom too, and that gain would count as binding."}, {"member": "Bi", "note": "Beside the vacancy the guest led to an arrangement that is lower for the host's own atom too, and that gain would count as binding."}]}]}